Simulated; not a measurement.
{"formula": "Y5AgAu2", "space_group": "I4/mcm", "property": "plasma frequency and Fermi velocity", "method": {"name": "r²SCAN", "program": "The DFT code and BoltzTraP2 26.3.1", "known_error": "In our tests on 28 metals, its plasma frequencies missed the measured ones by 13% in the median and were mostly too high, most of all in the magnets Fe and FeSn, at 1.7 and 2.6 times the measured."}, "notes": ["BoltzTraP2 interpolated the bands from 905 irreducible k-points. The sums over the Fermi surface are at 300 K, without spin–orbit coupling. The plasma frequency is Drude's, unscreened. All electrons are taken to have one mean free path λ, which isn't calculated. Correlations that make electrons heavier are left out.", "These are the figures of the magnetic order that is given, and can change much with that order."], "caution": "The crystal's structure or ground state is in some doubt; see the notes after the results.", "values": {"plasma_frequency_eV": 2.1, "rms_fermi_velocity_1e5_m_per_s": 2.23, "resistivity_times_mean_free_path_1e-16_ohm_m2": 27.0, "lowest_plasma_frequency_eV": 2.05, "highest_plasma_frequency_eV": 2.2, "resistivity_times_mean_free_path_along_best_axis_1e-16_ohm_m2": 26.1, "resistivity_times_mean_free_path_along_worst_axis_1e-16_ohm_m2": 27.5, "spin_polarisation_of_current_percent": -6}, "structure": {"cell": {"a": 8.112, "c": 12.763}, "sites": [["Y", "4c", 0, 0, 0], ["Y", "16l", 0.1595, 0.6595, 0.1417], ["Ag", "4a", 0, 0, 0.25], ["Au", "8h", 0.3652, 0.8652, 0]], "relaxed_in": "r²SCAN", "starting_structure": "a calculated one from the Alexandria database"}, "ground_state": {"method": "r²SCAN", "program": "dft", "energy_above_hull_meV_per_atom": 65, "magnetic_order": "ferromagnetic"}, "notes_on_the_results": {"notes": ["The plasma frequency is 2.05 eV in the ab plane and 2.20 along c, with a root mean square of 2.10.", "The resistivity times λ is 27.5 × 10⁻¹⁶ Ω m² in the ab plane and 26.1 along c, with a harmonic mean of 27.0.", "The mean plasma frequency is 1.44 eV for the majority spin and 1.53 eV for the minority spin, which add in squares. In these sums the two spins have 0.45 and 0.44 states per eV and atom, with root-mean-square velocities of 2.16 and 2.31 × 10⁵ m/s. With one relaxation time, the current's spin polarisation is 6%, in favour of the minority spin.", "The remaining notes are on the crystal's structure and ground state.", "DFT often gives a metal weak moments that the real one lacks, so this one's may not be real."]}, "run_times": {"this_property": ["r²SCAN single point with band energies, 10 runs (16 atoms, 6×6×6 k-mesh, spin-polarised): from 28 s (bands at 59 k-points) to 2.8 min (bands at 320 k-points) on 16 vCPUs, summing to 18 min.", "BoltzTraP2, band interpolation and Boltzmann transport, 5 runs (16 atoms): from 3 s (22 bands, 148 irreducible k-points) to 11 s (22 bands, 905 irreducible k-points) on 4 vCPUs (AMD EPYC), summing to 27 s.", "Together these used 4.8 vCPU-hours."]}}